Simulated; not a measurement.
{"formula": "LaPd2Zn9", "space_group": "I4_1/amd", "property": "plasma frequency and Fermi velocity", "method": {"name": "r²SCAN", "program": "The DFT code and BoltzTraP2 26.3.1", "known_error": "In our tests on 28 metals, its plasma frequencies missed the measured ones by 13% in the median and were mostly too high, most of all in the magnets Fe and FeSn, at 1.7 and 2.6 times the measured."}, "notes": ["BoltzTraP2 interpolated the bands from 430 irreducible k-points. The sums over the Fermi surface are at 300 K, without spin–orbit coupling. The plasma frequency is Drude's, unscreened. All electrons are taken to have one mean free path λ, which isn't calculated. Correlations that make electrons heavier are left out."], "structure": {"origin_choice": 2, "cell": {"a": 10.56, "c": 6.893}, "sites": [["La", "4a", 0, 0.75, 0.125], ["Pd", "8d", 0, 0, 0.5], ["Zn", "4b", 0, 0.25, 0.375], ["Zn", "32i", 0.1227, 0.0427, 0.1816]], "relaxed_in": "r²SCAN", "starting_structure": "a calculated one from the Alexandria database"}, "values": {"plasma_frequency_eV": 3.01, "rms_fermi_velocity_1e5_m_per_s": 3.44, "resistivity_times_mean_free_path_1e-16_ohm_m2": 20.9, "lowest_plasma_frequency_eV": 2.81, "highest_plasma_frequency_eV": 3.1, "resistivity_times_mean_free_path_along_best_axis_1e-16_ohm_m2": 20.2, "resistivity_times_mean_free_path_along_worst_axis_1e-16_ohm_m2": 22.5}, "ground_state": {"method": "r²SCAN", "program": "dft", "energy_above_hull_meV_per_atom": 0, "magnetic_order": "none"}, "notes_on_the_results": {"notes": ["The plasma frequency is 3.10 eV in the ab plane and 2.81 along c, with a root mean square of 3.01. On their own k-mesh, these sums have 0.47 states per eV and atom at the Fermi level.", "The resistivity times λ is 20.2 × 10⁻¹⁶ Ω m² in the ab plane and 22.5 along c, with a harmonic mean of 20.9."]}, "run_times": {"this_property": ["r²SCAN single point with band energies, 7 runs (24 atoms, 160 k-points): from 15 s (bands at 36 k-points) to 95 s (bands at 320 k-points) on 16 vCPUs (AMD EPYC), summing to 6.7 min.", "BoltzTraP2, band interpolation and Boltzmann transport, 4 runs (24 atoms, 10 bands): from 4 s (36 irreducible k-points) to 7 s (430 irreducible k-points) on 4 vCPUs (AMD EPYC), summing to 23 s.", "Together these used 1.8 vCPU-hours."]}}